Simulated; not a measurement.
{"formula": "LiNd5Se8", "space_group": "I-4", "property": "band gap", "method": {"name": "HSE06, without phonons or spin–orbit coupling", "program": "our DFT code", "known_error": "In our tests on six semiconductors with 4f electrons in the core, HSE06's gap was narrower than the measured one, mostly an edge of absorption, by 0.35 eV on average and by up to 0.6."}, "notes": ["Real 4f levels can lie within the gap, and absorb light below it.", "The remaining notes are on the crystal's structure and ground state.", "Nd is calculated as trivalent, with its 4f electrons held in the core, so their moment and levels are left out. Its PAW file is pslibrary's, regenerated with an added f projector that was set by agreement with VASP."], "values": {"band_gap_eV": 2.23, "gap_type": "direct", "valence_top_at": "Γ", "conduction_bottom_at": "Γ", "least_direct_gap_eV": 2.23}, "structure": {"cell": {"a": 8.827, "c": 8.939}, "sites": [["Li", "2a", 0, 0, 0], ["Nd", "2c", 0, 0.5, 0.25], ["Nd", "8g", 0.1277, 0.2529, 0.6287], ["Se", "8g", 0.0715, 0.3176, 0.9533], ["Se", "8g", 0.075, 0.1795, 0.3107]], "relaxed_in": "r²SCAN+rVV10", "starting_structure": "a calculated one from the Alexandria database"}, "ground_state": {"method": "r²SCAN+rVV10", "program": "our DFT code", "energy_above_hull_meV_per_atom": 6, "band_gap_eV": 1.84, "magnetic_order_without_4f_moments": "none"}, "run_times": {"this_property": ["Our DFT code, HSE06 single point with band energies (14 atoms, 3×3×3 k-mesh, bands at 3 k-points): 2.5 min on 16 vCPUs (Intel Xeon)."]}}